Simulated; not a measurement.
{"material": "amorphous Hf₇₉Ti₁₂Zr₉ oxide", "nominal_atomic_percent": {"Hf": 26.33, "O": 66.67, "Ti": 4.0, "Zr": 3.0}, "how_its_cells_were_made": "The learned potential PET-MAD-S 1.6 cooled 6 melts of about 100 atoms (starting temperature 3900 to 4500 K) at 87 to 270 K/ps, with its pressure corrected to DFT's, to 45% of their starting temperature, and then to 300 K in a few ps. VASP, in r²SCAN+rVV10 without spin, then relaxed each glass's atoms and volume at 0 K. Springs kept the hot anions from pairing. So fast a quench leaves more disorder than a real glass has, and the composition may really crystallise or unmix.", "cell": "Number 1 of 6. One cell's values scatter about the glass's.", "atoms_in_the_cell": {"Hf": 26, "O": 66, "Ti": 4, "Zr": 3}, "structure": {"method": "A learned potential's quench, last relaxed in r²SCAN+rVV10 by our DFT code.", "cubic_cell_side_angstrom": 10.577, "positions_angstrom": {"Hf": [[5.66, 8.07, 8.32], [0.49, 10.43, 9.47], [10.11, 5.84, 8.82], [1.38, 1.08, 6.18], [7.23, 0.74, 3.51], [8.95, 3.23, 1.07], [2.43, 8.45, 7.76], [1.27, 5.18, 0.86], [9.1, 7.87, 0.63], [1.93, 8.31, 0.98], [3.82, 0.74, 0.95], [6.8, 5.57, 0.47], [3.0, 9.19, 4.35], [9.27, 2.21, 8.51], [5.21, 0.09, 6.62], [1.31, 3.08, 2.96], [3.96, 5.72, 9.7], [10.36, 8.7, 4.21], [5.63, 8.67, 1.49], [8.71, 8.95, 7.64], [5.84, 2.97, 9.04], [4.05, 1.64, 3.96], [6.21, 7.7, 4.53], [9.2, 5.81, 3.54], [7.21, 5.36, 7.06], [3.79, 3.71, 6.41]], "O": [[9.35, 0.2, 8.14], [1.81, 8.82, 9.62], [0.65, 1.87, 8.8], [3.39, 0.4, 5.61], [10.39, 3.98, 4.32], [10.19, 4.68, 1.92], [3.84, 6.98, 8.24], [7.25, 1.48, 9.08], [10.14, 2.03, 6.45], [7.09, 9.13, 9.46], [8.16, 7.44, 4.36], [6.82, 9.45, 7.0], [1.43, 10.21, 7.57], [8.04, 2.42, 4.59], [10.46, 4.88, 6.99], [3.02, 2.08, 2.27], [2.51, 2.41, 7.28], [0.37, 6.83, 0.11], [1.54, 3.23, 0.73], [5.82, 0.05, 0.72], [5.83, 2.21, 2.92], [7.23, 3.58, 0.02], [6.49, 9.41, 3.22], [2.92, 6.5, 0.89], [5.85, 0.98, 4.97], [5.78, 5.79, 3.88], [10.36, 2.0, 2.28], [9.75, 8.68, 9.39], [4.78, 8.9, 5.35], [5.16, 1.9, 7.46], [7.73, 4.56, 2.4], [9.18, 10.32, 3.48], [0.34, 9.74, 1.02], [4.02, 4.04, 8.48], [2.25, 0.78, 10.32], [6.11, 6.99, 6.6], [4.31, 3.74, 4.26], [5.42, 7.23, 10.3], [4.39, 2.26, 10.24], [2.0, 4.94, 9.52], [0.11, 6.62, 4.7], [8.17, 3.57, 7.48], [3.92, 10.46, 2.96], [1.72, 8.33, 3.01], [0.96, 6.98, 7.85], [8.57, 6.76, 7.77], [2.14, 2.39, 4.68], [9.8, 8.91, 6.06], [8.31, 9.68, 1.08], [3.7, 9.2, 0.8], [2.17, 7.93, 5.8], [9.43, 1.18, 10.48], [8.53, 6.17, 10.24], [5.8, 4.16, 6.22], [6.14, 5.18, 8.97], [7.97, 1.47, 1.77], [8.09, 4.96, 5.19], [2.64, 5.2, 6.0], [1.17, 10.25, 4.64], [4.5, 7.66, 2.95], [4.89, 4.95, 1.08], [7.17, 7.29, 1.55], [9.83, 7.47, 2.45], [2.15, 4.93, 2.78], [4.3, 9.48, 8.09], [9.81, 3.93, 9.79]], "Ti": [[1.09, 6.11, 6.17], [9.67, 0.36, 1.79], [7.43, 0.15, 10.37], [9.29, 3.42, 5.61]], "Zr": [[2.36, 2.75, 9.41], [6.45, 3.82, 4.14], [4.04, 5.64, 2.75]]}}, "density": {"method": "The volume that VASP's r²SCAN+rVV10 gave after the learned potential's quench.", "known_error": "It was 4% from the measured density (root mean square) in 45 oxide glasses and dense films.", "g_per_cm3": 8.65}, "thermal_conductivity": {"method": "Calculated by the harmonic theory of Allen and Feldman, in r²SCAN+rVV10 without spin, by our plane-wave PAW DFT code. That relaxed the cell's atoms again at its volume, to 0.003 eV/Å, and found its force constants by perturbation theory, at 500 eV and Γ. They were interpolated to 4×4×4 wavevectors, with the long-ranged forces of the Born charges. A mode's diffusivity sums its couplings to the others by the heat flux, and we gave that sum's delta function a Gaussian's standard deviation of 1.1 meV, which is four spacings of the lower half of the modes. The modes have Bose–Einstein statistics, and the structure is frozen at every temperature. Anharmonicity, the long free paths of sound waves, any electrons' heat and a film's interfaces are left out.", "known_error": "It usually reads low, and it failed its check on films. For about 55 bulk oxide glasses at room temperature, it gave a median 0.8 of the measured value, and 0.65 to 1.1 for eight in ten. About a quarter of those were measured as diffusivities, which we multiplied by our own heat capacities. For 19 oxide and nitride films the median was 0.8 too, but that range was 0.5 to 1.6, and it predicted the changes between one laboratory's films no better than assuming none. In–Zn and In–Ga–Zn oxides read 0.45 to 0.75, and no oxide of Hf or Zr could be checked. Other temperatures are nearly unchecked, and the cold values can be much lower still, as Si₃N₄'s was at 100 K.", "at_300_k_w_per_m_k": 0.939, "along_x_y_and_z_at_300_k_w_per_m_k": [0.975, 0.983, 0.861], "by_temperature_w_per_m_k": {"100 K": 0.445, "150 K": 0.629, "200 K": 0.767, "250 K": 0.867, "300 K": 0.939, "400 K": 1.03, "500 K": 1.08, "600 K": 1.11}}, "dielectric_response": {"method": "Perturbation theory in r²SCAN+rVV10 by our DFT code, on a shifted 2×2×2 mesh, with the ions' part from the harmonic modes at Γ. One soft mode can dominate that part in a cell.", "known_error": "These weren't themselves checked against measurements. In 356 oxide cells both constants were a median 2% above those of a method in VASP, whose static constant erred by about 25% against measured oxides. That one was 1.6 to 1.8 times too high for five of nine films with much La or Zr, and only 0.4 to 0.6 of the four highest measured constants, those of Nb₂O₅, SrTa₂O₆, LaLuO₃ and a bismuth borate.", "electronic_dielectric_constant": 4.69, "static_dielectric_constant": 23.3, "mean_born_charges_e": {"Hf": 5.2, "O": -2.57, "Ti": 4.85, "Zr": 4.97}}, "notes_on_the_results": {"remarks": ["1 of the 6 melts showed Bragg peaks at first, and ended amorphous only when cooled again, faster."]}, "run_times": ["r²SCAN+rVV10 relaxation, perturbation theory with a field and Allen–Feldman sums in our DFT code (99 atoms): 773 s on 16 vCPUs (AMD EPYC)."]}